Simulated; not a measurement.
{"property": "core-level binding energies and their shifts (XPS)", "surface": "hydroxylated wurtzite ZnO(0001), with 5.6 bridging OH per nm²", "species": "What this step leaves on the surface.", "step": "Surface group's replacement, on hydroxylated wurtzite ZnO(0001), with 5.6 bridging OH per nm²: H₂S replaces a surface OH with SH, releasing H₂O", "equation": "OH* + H₂S → SH* + H₂O", "notation": "A star marks what is bound to the surface.", "molecules": ["H₂S, hydrogen sulfide", "H₂O, water"], "structure_from": "r²SCAN+rVV10 in our DFT code relaxed it, after a search with a learned potential. In that functional the step's energy is -0.61 eV, where a negative one is downhill. That doesn't show that the step occurs, and the product may have lower forms.", "series": ["Core levels after a step on several surfaces: H₂S replaces a surface OH with SH, releasing H₂O, changing the surface", "Core levels after a step on hydroxylated wurtzite ZnO(0001), with 5.6 bridging OH per nm²: HY replaces a surface OH with Y, releasing H₂O, changing the molecule HY"], "slab": "The slab was cut from the bulk crystal, with 4 bilayers, of which the lowest 2 are held. It has one OH for every two top Zn, at places that were sought with the learned potential PET-MAD and ranked in r²SCAN+rVV10. Its back has H on half of the O, which fills its bands. Here its cell has 53 O, 48 Zn, 12 H and S in all, on 1.08 nm², which makes 0.92 of the added species per nm². The slab is undoped, so the field of the crystal's spontaneous polarisation isn't screened by carriers.", "definition": "A binding energy is the energy that takes one electron out of that atom's core shell, with the other electrons relaxed and the nuclei held, as in the main line of an X-ray photoelectron spectrum (XPS). It counts from the clean face's vacuum level, with the substrate's own lines held where they are on the clean face, as spectra are aligned in practice. A measured spectrum counts from the sample's Fermi level, and so lies several eV lower, so it's the distances between the lines here, the substrate's included, that compare with one. A shift is this line less the other, so that a positive one is a higher binding energy. Its initial-state part is the change in the depth of the shell's Kohn–Sham level without a hole, and its final-state part is the rest, which is negative where the hole is better screened. Satellites, multiplets and vibrations are left out.", "method": "Plane-wave PAW DFT in VASP 6.6.1, in r²SCAN, HSE06 and PBEsol, all on that one structure, with a cutoff of 450 eV, real-space projectors, Gaussian smearing of 0.05 eV, the Γ point, and the Coulomb kernel cut off across the vacuum. The PAW files are O, Zn, H and S_GW. Each energy is the difference of two self-consistent total energies, with and without the hole (ΔSCF). The hole is spherical and has no spin, and the rest of the core is frozen. The runs have no spin. The electron leaves the slab. Our own classical correction turns the thin slab, with a hole in every cell, into a thick solid with one hole. It treats the hole as a charge in a layered dielectric (after Komsa and Pasquarello, Phys. Rev. Lett. 110, 095505, 2013), whose permittivity is the slab's own answer to a field in r²SCAN. With a hole the bands' fillings are held, with few or no empty bands, so VASP's warnings of too few bands and of their order are expected. The energy is minimised until a step gains under 3 meV, or for at most 16 steps (twice, if those still gain over 30), in PBEsol from the ground state's orbitals, and then in each other functional from the last one's. That aims at the state which grows out of the ground state, though where the hole pulls an empty level down, electrons can drift into it. Charges are Bader's, from critic2, and count the hole's own. They're only a rough guide to a shift, since a hole makes its atom's basin swell, and the border between two atoms of one element moves easily. So a species' gain of Bader electrons overstates what the hole draws from the slab, most of all where its atom is bonded to the surface. A bond here is a distance within about 0.4 Å of the sum of two covalent radii.", "scale": "The calculation gives only differences, so each functional is made to match one measured line of each element, which no shift depends on: S 2p3/2 at 170.2 eV in H2S gas (as given by Jolly, 1980); Zn 2p3/2 at 1021.8 eV from the Fermi level in zinc (as given by the X-Ray Data Booklet), with HSE06 made to match r²SCAN on ZnMe2 gas instead; O 1s at 539.9 eV in H2O gas (as given by Ozaki et al., 2016). ", "known_errors": "Our lab check was on OH, water and small molecules on oxides, half of them on TiO₂. r²SCAN missed 14 measured shifts between two lines of one element in one sample by 0.30 eV on average, or 11% of their mean size (HSE06 by 0.31 eV and PBEsol by 0.29 eV), and by 1.1 at most, and had the right sign in 14 of the 14 of 0.2 eV or more. It missed 4 distances between lines of unlike elements by 0.34 eV on average, or 0.16% (HSE06 by 0.26 eV and PBEsol by 0.53 eV), and by 0.5 at most. That met our own marks. It had no case like this one, with such a species on this sort of substrate, so these values' errors may be larger. The scale of Zn is set in a metallic crystal, and carries over to other materials less well. On such scales r²SCAN's binding energies of gases were off from measurements by -0.1 to +0.1 eV for Sn, -1.2 to -0.3 eV for Ti, -1.1 to -0.3 eV for Cr, +0.3 to +0.4 eV for Fe and +0.2 to +0.9 eV for Co (at most 0.3%), and no other element was tested. A distance between such a line and another element's has that error too, and shifts between like compounds should be surer. On the molecules by which we chose the PAW files, r²SCAN's shifts differed on average from those of all-electron PySCF, whose whole core relaxes, by 0.29 eV for S (6%; 6 molecules; 0.05 eV in the final-state part alone), 0.14 eV for Zn (6%; 3 molecules; 0.29 eV in the final-state part alone) and 0.03 eV for O (2%; 8 molecules; 0.05 eV in the final-state part alone). In tests on a few insulators and semiconductors, a line moved by 0.03 eV on average and 0.16 at most with the holes twice as far apart, at the same coverage (21 holes, in PBEsol); by 0.03 eV on average and 0.10 at most with a thicker slab (9 holes, in PBEsol); by 0.01 eV on average and 0.08 at most with a finer k-mesh (15 holes, in PBEsol); by 0.03 eV on average and 0.13 at most with a cutoff of 600 eV and exact projectors (9 holes, in r²SCAN). Between our thin slabs of one compound, the distance of the substrate's own lines from each other varies by up to about 0.4 eV (0.7 in SrTiO₃). No shift of a surface species from a free molecule was checked against measurements, and such a one also has the error of the face's vacuum level. The lines are for this coverage, and include the field of the species in the other cells. In three PBEsol tests outside metals, a quarter of the coverage moved a line by 0.14 to 0.37 eV, or 14 to 27% of the species' change to the vacuum level. A line also depends on its structure: bonds 0.02 Å shorter moved one molecule's Hf 4f by 0.22 eV.", "doubts_on_the_structure": ["Each line's atom is described by its bonds in the structure that was used."], "substrate": {"about": "Its own lines are of a hole on one atom near the clean slab's middle, which is only 5 Å under its outermost atoms, moved by their initial-state shifts to the mean of that element's atoms there.", "doubt": "This polar slab has a field of its own, which tilted the inner levels by about 0.14 eV a bilayer in a PBEsol test of one ending. That lowers the top's lines against the substrate's own by roughly 0.2 eV, which isn't taken out, and can be most of a shift.", "binding_energy_eV": {"Zn 2p3/2": {"r²SCAN": 1024.07, "HSE06": 1024.06, "PBEsol": 1024.09}, "O 1s": {"r²SCAN": 533.28, "HSE06": 533.11, "PBEsol": 533.52}}, "standard_deviation_of_those_atoms'_levels_in_r²SCAN_eV": {"Zn": 0.13, "O": 0.07}, "electronic_permittivity_in_the_slab's_middle_in_r²SCAN": 4.6, "change_of_the_vacuum_level_from_the_clean_face's_in_r²SCAN_eV": 1.01}, "lines": [{"line": "S 2p3/2", "atom": "S1", "which_is": "S in SH, bonded to H, and to Zn of the surface", "atoms_like_it_with_itself": 1, "bond_lengths_ang": {"H": [1.34], "surface Zn": [2.28]}, "height_over_the_clean_face's_outermost_heavy_atom_ang": 1.0, "binding_energy_eV": {"r²SCAN": 164.9, "HSE06": 164.87, "PBEsol": 164.95}, "shifts": [{"from": "free H2S's S bonded to 2 H", "eV": {"r²SCAN": -5.3, "HSE06": -5.33, "PBEsol": -5.25}, "initial-state_part_in_r²SCAN_eV": -2.75, "final-state_part_in_r²SCAN_eV": -2.55}], "in_r²SCAN": {"bader_charge_without_and_with_the_hole_e": [-0.53, -0.29], "species'_gain_of_bader_electrons_with_the_hole": 0.31, "correction_for_the_hole's_images_already_included_eV": 3.07}}, {"line": "Zn 2p3/2", "atom": "Zn2", "which_is": "surface Zn bonded to 3 O, and to S of the species", "atoms_like_it_with_itself": 1, "bond_lengths_ang": {"O": [1.97, 1.97, 1.98], "species S": [2.28]}, "height_over_the_clean_face's_outermost_heavy_atom_ang": -1.2, "binding_energy_eV": {"r²SCAN": 1023.92, "HSE06": 1023.93, "PBEsol": 1023.95}, "shifts": [{"from": "the substrate's own line", "eV": {"r²SCAN": -0.15, "HSE06": -0.13, "PBEsol": -0.14}, "initial-state_part_in_r²SCAN_eV": 0.01, "final-state_part_in_r²SCAN_eV": -0.16}], "in_r²SCAN": {"bader_charge_without_and_with_the_hole_e": [1.17, 1.73], "correction_for_the_hole's_images_already_included_eV": 2.85}}, {"line": "Zn 2p3/2", "atom": "Zn3", "which_is": "surface Zn bonded to 4 O", "atoms_like_it_with_itself": 2, "bond_lengths_ang": {"O": [1.96, 1.99, 2.02, 2.08]}, "height_over_the_clean_face's_outermost_heavy_atom_ang": -1.3, "binding_energy_eV": {"r²SCAN": 1024.7, "HSE06": 1024.78, "PBEsol": 1024.63}, "shifts": [{"from": "the substrate's own line", "eV": {"r²SCAN": 0.63, "HSE06": 0.72, "PBEsol": 0.54}, "initial-state_part_in_r²SCAN_eV": 0.43, "final-state_part_in_r²SCAN_eV": 0.2}], "in_r²SCAN": {"bader_charge_without_and_with_the_hole_e": [1.28, 1.84], "correction_for_the_hole's_images_already_included_eV": 2.78}}], "agreement_of_the_functionals": {"shifts_whose_sign_they_agree_on": 3, "shifts_whose_sign_they_disagree_on": 0, "their_mean_span": "0.09 eV, or 5% of the shifts' mean size"}, "clean_face's_top_atoms'_binding_energies_in_r²SCAN_eV": ["Zn bonded to 5 O, 1.1 Å deep: 1024.53", "Zn bonded to 4 O, 1.4 Å deep: 1024.38"], "structure": {"about": "In Å, with z along the outward normal. The atoms with lines are numbered, and the rest of the species and the slab's nearest atoms follow.", "cell_ang": [[11.174, 0.0, 0.0], [-5.587, 9.677, 0.0], [0.0, 0.0, 22.0]], "atoms": ["S1 0.00 0.00 0.00", "Zn2 -0.04 0.30 -2.26", "Zn3 2.71 2.06 -2.30", "H -1.21 0.53 0.22", "O 0.93 1.81 -3.08", "O -1.92 0.35 -2.87", "O 0.97 -1.18 -3.08", "O 3.81 3.64 -2.80", "O 3.71 0.33 -2.64", "O 1.72 3.36 -1.01", "H 1.52 3.02 -0.13", "H -4.03 0.31 -0.06", "Zn 0.14 3.46 -2.36", "O -3.92 0.33 -1.01", "H 1.61 -2.57 -0.13", "Zn -1.84 0.33 -4.81", "Zn 0.15 -2.81 -2.35", "Zn 3.78 3.58 -4.81", "O 2.87 1.94 -5.47", "Zn 3.76 0.33 -4.75", "Zn 2.72 5.23 -2.18", "Zn 0.94 1.91 -5.00", "Zn -2.95 1.93 -2.17", "Zn -2.92 -1.26 -2.14", "Zn 2.75 -1.41 -2.33", "Zn 0.95 -1.26 -5.01", "O -0.03 0.33 -5.61", "Zn 5.72 3.61 -2.41"]}, "run_times": ["the ground state of a slab in VASP, in PBEsol and then r²SCAN and then HSE06, with its answer to a field (114 atoms): 1,729 s on 16 vCPUs (AMD EPYC).", "a core hole of a slab in VASP, in PBEsol and then r²SCAN and then HSE06, 3 runs (114 atoms): 1,176 to 1,833 s each on 16 vCPUs (AMD EPYC, Intel Xeon)."]}